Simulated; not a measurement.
{"material": "amorphous SiO₂/largely crystalline HfO₂ with an oxide layer of 75% V and 25% Mg", "family": "dipole layers between amorphous silica and largely crystalline hafnia", "design": {"dopant": "Mg", "codopant": "V", "share": 75}, "added_cations_1e14_per_cm2": {"Mg": 1.81, "V": 5.44}, "method": "Learned potentials made this structure. NEP89 quenched the two films, and PET-MAD relaxed them, and then, with every mass set to 25 u, melted the middle of the stack at 5000 K, held it at 3200 K for 4.5 ps, cooled it to 1400 K in 9 ps and then to 100 K, and relaxed it. r²SCAN at 500 eV (PAW, Γ point, dipole correction) then relaxed it for up to 12 steps, towards 0.12 eV/Å. Atoms tagged 0 stayed where the potentials put them, and those tagged 2 moved as one body. The undoped stacks' and crystalline oxides' values were calculated beforehand in the DFT code, with the same PAW files. A threshold shift is the vacuum step of a blank, which is the same stack with a layer of HfO₂, less this stack's.", "check_against_measurements": "This method missed its check: for six elements, differences between mean shifts were 0.32 V off, where 0.25 was allowed and predicting no change gives 0.44. That supports a large change's direction, and not its size. The other quantities are unchecked. No measured shift was compared for V.", "limits": "There is no silicon channel, gate metal or fixed charge, and the layer was put at the interface by hand. The potentials have no explicit long-range electrostatics. PET-MAD's energies favour large dipoles more than r²SCAN's do, so it probably exaggerates differences between layers. The slab's free faces can set its gap. The melt's height is fixed by an assumed volume for each oxide, which the added thickness mostly repeats.", "note": "This is one small glass. Its step scatters from glass to glass by 0.6 to 1.2 V, depending on the layer, so only the mean of many is a prediction. A state's shares are as the DFT code divides it among the atoms, and another division would give other shares.", "zero_of_the_shifts": "The blank only adds HfO₂ to HfO₂, which should shift nothing, yet its vacuum step lies 0.26 ± 0.05 V from that of the stack with no layer, for an unknown cause. So the zero of these shifts is unsure by about that much, and those from the blank were mostly more negative than the measured ones. This layer's mean shift is negative from the blank and positive from the stack with no layer, so the calculation doesn't show which way it moves a threshold.", "threshold_shift_of_all_cells_V": {"mean": -0.154, "standard_error": 0.07, "cells": 122, "mean_from_the_stack_with_no_layer": 0.121}, "r2SCAN": {"vacuum_step_hafnia_less_silica_eV": -2.523, "slab_gap_eV": 1.479, "highest_filled_state_shares": {"Si": 0.03, "O": 0.95, "Hf": 0.0, "Mg": 0.02, "V": 0.01}, "lowest_empty_state_shares": {"Si": 0.0, "O": 0.21, "Hf": 0.03, "Mg": 0.0, "V": 0.76}, "threshold_shift_V": 0.122, "largest_force_left_eV_per_angstrom": 0.095, "dopants": {"Mg": {"effective_coordination_number": 3.35, "oxygen_bond_angstrom": 1.967, "share_of_its_oxygens_on_Si": 0.14, "share_of_its_oxygens_on_Hf": 0.57}, "V": {"effective_coordination_number": 3.94, "oxygen_bond_angstrom": 1.726, "share_of_its_oxygens_on_Si": 0.13, "share_of_its_oxygens_on_Hf": 0.65}}, "Si_O_Si_bridges": 45, "oxygens_on_one_Si": 6, "O_O_bonds": 0}, "structure_from_the_learned_potentials": {"cell_angstrom": [10.5, 10.5, 29.0], "elements": "Si O O O O O Si Si Si O O Si O O O O Si O Si O O Si Si O O O Si O O Si O O Si Si O Si O Si O O Si Si Si O O O O O Si O O O O O O O O O Si O O O Si O Si O Si O O O Si O Hf Hf Hf O O O O O O O O O O O O Hf Hf Hf O O Hf Hf Hf O Hf Hf O Hf Hf O O O O O Hf O O O Hf Hf O Hf O O O Hf O Hf O O O O O O O O Hf O O O O O O Hf Hf Hf O Hf O O O O O Mg O O O O O V Mg O O V V O V O O O O V O O V O O", "tags": "1110001011101001010110000001010001111000110010010101001010110110100101012222112221122111111211222121212111221111211122122111122222122121222111221111111111111111111111111", "positions_angstrom": [[9.353, 5.561, 11.248], [8.972, 5.511, 9.681], [4.291, 10.135, 9.603], [1.648, 9.165, 5.45], [3.771, 7.743, 5.072], [7.476, 1.032, 5.713], [2.936, 2.108, 12.068], [8.667, 5.42, 8.126], [6.572, 5.031, 11.675], [2.398, 3.597, 11.869], [6.088, 3.87, 10.64], [5.131, 8.196, 5.859], [10.29, 9.533, 12.211], [7.151, 5.95, 8.007], [3.136, 3.356, 7.016], [7.614, 8.688, 12.151], [9.757, 3.975, 6.104], [8.141, 4.842, 12.016], [4.71, 3.02, 6.988], [4.153, 2.025, 11.002], [1.898, 4.305, 9.29], [0.182, 9.459, 6.066], [2.316, 7.725, 5.769], [6.136, 0.165, 7.736], [9.752, 8.157, 5.729], [8.655, 4.036, 7.293], [6.038, 0.501, 6.176], [2.179, 9.3, 10.98], [9.465, 2.635, 5.299], [1.686, 4.644, 10.904], [4.958, 1.707, 6.05], [1.26, 6.576, 5.349], [10.224, 6.617, 5.914], [3.702, 8.97, 10.576], [2.234, 6.054, 11.572], [5.428, 2.495, 10.102], [0.96, 8.356, 15.702], [5.891, 5.716, 7.018], [1.317, 1.88, 8.317], [0.708, 3.971, 6.821], [5.889, 10.339, 9.286], [2.399, 6.383, 13.157], [0.189, 0.71, 8.476], [9.818, 6.382, 7.485], [4.883, 8.682, 11.695], [0.458, 9.828, 7.642], [9.933, 0.17, 5.35], [6.386, 1.172, 10.099], [9.016, 1.282, 6.067], [1.677, 1.118, 11.831], [6.062, 6.858, 5.844], [0.069, 0.275, 10.003], [9.345, 1.273, 7.687], [4.539, 5.926, 7.909], [3.618, 7.585, 9.734], [2.402, 7.455, 7.379], [9.617, 7.034, 11.872], [9.585, 5.311, 5.176], [0.916, 10.281, 11.309], [5.819, 4.817, 13.056], [4.741, 8.423, 7.43], [6.372, 6.557, 11.084], [9.155, 8.407, 12.68], [5.104, 2.772, 8.532], [6.398, 8.188, 11.212], [5.697, 9.625, 5.353], [1.774, 3.389, 7.886], [0.136, 4.603, 11.309], [5.662, 4.224, 6.418], [7.238, 4.093, 15.245], [3.788, 7.325, 8.186], [6.626, 8.972, 9.782], [4.406, 4.445, 23.488], [7.906, 9.698, 23.506], [6.156, 1.781, 22.391], [7.906, 0.666, 22.114], [2.758, 7.306, 20.119], [7.97, 1.562, 18.578], [6.157, 8.403, 23.875], [4.407, 3.192, 21.903], [7.909, 8.447, 21.921], [1.016, 10.023, 18.246], [6.114, 5.462, 16.999], [6.154, 5.592, 23.92], [6.152, 0.346, 23.927], [4.311, 2.288, 18.438], [6.117, 2.164, 20.216], [2.399, 5.931, 18.6], [4.547, 8.781, 19.759], [5.268, 5.129, 14.87], [4.944, 7.658, 17.98], [4.406, 0.665, 22.106], [9.611, 5.905, 18.571], [0.85, 3.317, 19.829], [4.405, 9.699, 23.503], [0.905, 0.666, 22.107], [0.906, 4.446, 23.493], [8.006, 3.219, 19.78], [4.408, 8.445, 21.919], [5.948, 1.034, 18.404], [7.904, 4.445, 23.491], [0.773, 7.202, 18.456], [2.656, 0.349, 23.924], [9.072, 8.367, 14.273], [4.383, 10.197, 18.159], [0.809, 4.612, 18.168], [2.657, 7.035, 22.4], [9.652, 3.153, 23.866], [9.72, 1.986, 20.281], [2.756, 9.812, 20.02], [4.426, 3.638, 19.858], [0.999, 8.691, 19.819], [9.659, 8.405, 23.876], [7.97, 8.548, 19.712], [8.406, 4.107, 17.872], [6.495, 9.41, 16.305], [7.906, 5.92, 22.108], [9.655, 1.784, 22.395], [4.327, 5.352, 18.694], [9.657, 7.036, 22.401], [2.658, 5.594, 23.921], [3.744, 9.267, 15.626], [2.519, 1.991, 20.227], [6.096, 7.341, 20.244], [0.764, 2.022, 18.204], [2.657, 3.154, 23.859], [0.901, 3.193, 21.909], [9.657, 0.348, 23.928], [2.656, 1.782, 22.389], [7.905, 3.193, 21.906], [9.203, 2.289, 16.035], [9.656, 5.594, 23.921], [0.907, 5.918, 22.107], [9.571, 7.234, 20.243], [0.906, 8.444, 21.919], [9.738, 0.534, 18.621], [0.906, 9.7, 23.502], [6.156, 7.036, 22.399], [6.154, 3.151, 23.86], [2.642, 0.817, 18.502], [9.934, 6.081, 16.412], [9.604, 4.538, 20.076], [4.407, 5.918, 22.102], [2.656, 8.406, 23.873], [8.692, 9.422, 17.874], [0.322, 3.24, 16.67], [2.488, 8.028, 13.338], [7.765, 6.894, 18.388], [2.85, 1.338, 16.45], [1.691, 10.49, 14.25], [6.354, 9.863, 19.682], [3.031, 2.51, 15.238], [8.426, 8.84, 15.983], [5.476, 7.196, 15.322], [3.471, 1.948, 13.598], [2.242, 9.095, 14.701], [6.083, 6.031, 18.515], [2.288, 6.13, 16.501], [7.766, 3.08, 16.447], [1.001, 6.074, 14.045], [1.609, 3.366, 15.245], [9.697, 9.788, 20.168], [2.516, 4.511, 20.066], [5.134, 8.469, 16.337], [6.394, 4.637, 19.649], [4.27, 3.613, 15.695], [0.869, 6.6, 15.692], [6.446, 1.981, 16.666], [3.579, 5.71, 13.963]]}, "structure_after_r2SCAN": {"cell_angstrom": [10.5, 10.5, 29.0], "elements": "Si O O O O O Si Si Si O O Si O O O O Si O Si O O Si Si O O O Si O O Si O O Si Si O Si O Si O O Si Si Si O O O O O Si O O O O O O O O O Si O O O Si O Si O Si O O O Si O Hf Hf Hf O O O O O O O O O O O O Hf Hf Hf O O Hf Hf Hf O Hf Hf O Hf Hf O O O O O Hf O O O Hf Hf O Hf O O O Hf O Hf O O O O O O O O Hf O O O O O O Hf Hf Hf O Hf O O O O O Mg O O O O O V Mg O O V V O V O O O O V O O V O O", "tags": "1110001011101001010110000001010001111000110010010101001010110110100101012222112221122111111211222121212111221111211122122111122222122121222111221111111111111111111111111", "positions_angstrom": [[9.369, 5.544, 11.236], [8.973, 5.473, 9.681], [4.266, 10.123, 9.591], [1.648, 9.165, 5.45], [3.771, 7.743, 5.072], [7.476, 1.032, 5.713], [2.937, 2.024, 12.03], [8.667, 5.42, 8.126], [6.588, 4.985, 11.634], [2.346, 3.505, 11.93], [6.164, 3.823, 10.587], [5.131, 8.196, 5.859], [10.256, 9.509, 12.188], [7.151, 5.95, 8.007], [3.136, 3.356, 7.016], [7.588, 8.645, 12.111], [9.757, 3.975, 6.104], [8.153, 4.851, 12.026], [4.71, 3.02, 6.988], [4.131, 2.043, 10.945], [1.92, 4.257, 9.307], [0.182, 9.459, 6.066], [2.316, 7.725, 5.769], [6.136, 0.165, 7.736], [9.752, 8.157, 5.729], [8.655, 4.036, 7.293], [6.038, 0.501, 6.176], [2.139, 9.263, 10.912], [9.465, 2.635, 5.299], [1.718, 4.572, 10.911], [4.958, 1.707, 6.05], [1.26, 6.576, 5.349], [10.224, 6.617, 5.914], [3.678, 8.954, 10.555], [2.382, 5.95, 11.524], [5.443, 2.47, 10.078], [0.97, 7.917, 15.654], [5.891, 5.716, 7.018], [1.317, 1.88, 8.317], [0.708, 3.971, 6.821], [5.866, 10.311, 9.27], [2.498, 6.344, 13.087], [0.189, 0.71, 8.476], [9.818, 6.382, 7.485], [4.85, 8.661, 11.689], [0.458, 9.828, 7.642], [9.933, 0.17, 5.35], [6.366, 1.125, 10.112], [9.016, 1.282, 6.067], [1.679, 1.027, 11.866], [6.062, 6.858, 5.844], [0.047, 0.288, 10.005], [9.345, 1.273, 7.687], [4.539, 5.926, 7.909], [3.622, 7.562, 9.736], [2.402, 7.455, 7.379], [9.635, 7.022, 11.834], [9.585, 5.311, 5.176], [0.886, 10.236, 11.284], [5.786, 4.674, 12.975], [4.741, 8.423, 7.43], [6.335, 6.518, 11.089], [9.132, 8.374, 12.631], [5.104, 2.772, 8.532], [6.359, 8.15, 11.187], [5.697, 9.625, 5.353], [1.774, 3.389, 7.886], [0.171, 4.618, 11.316], [5.662, 4.224, 6.418], [7.295, 3.948, 15.056], [3.788, 7.325, 8.186], [6.579, 8.928, 9.758], [4.486, 3.94, 23.321], [7.987, 9.192, 23.339], [6.236, 1.275, 22.224], [7.986, 0.16, 21.947], [2.818, 6.821, 19.991], [8.06, 1.061, 18.367], [6.238, 7.898, 23.708], [4.488, 2.687, 21.736], [7.99, 7.942, 21.754], [1.098, 9.55, 18.093], [6.16, 5.153, 16.87], [6.234, 5.087, 23.754], [6.233, -0.159, 23.76], [4.414, 1.794, 18.327], [6.233, 1.671, 20.048], [2.495, 5.438, 18.489], [4.613, 8.348, 19.631], [5.355, 5.047, 14.798], [4.993, 7.276, 17.848], [4.486, 0.159, 21.939], [9.695, 5.419, 18.425], [0.931, 2.826, 19.664], [4.486, 9.194, 23.336], [0.986, 0.161, 21.94], [0.986, 3.941, 23.326], [8.081, 2.705, 19.596], [4.489, 7.939, 21.753], [6.049, 0.541, 18.102], [7.985, 3.94, 23.325], [0.867, 6.72, 18.286], [2.736, -0.156, 23.757], [9.034, 8.285, 14.219], [4.404, 9.72, 17.982], [0.91, 4.137, 18.05], [2.738, 6.53, 22.233], [9.733, 2.648, 23.7], [9.796, 1.481, 20.113], [2.825, 9.332, 19.866], [4.575, 3.157, 19.71], [1.079, 8.202, 19.658], [9.739, 7.9, 23.71], [8.058, 8.085, 19.561], [8.478, 3.687, 17.72], [6.442, 9.466, 16.45], [7.987, 5.415, 21.941], [9.736, 1.278, 22.228], [4.439, 4.923, 18.625], [9.738, 6.531, 22.234], [2.738, 5.088, 23.754], [3.719, 8.873, 15.555], [2.542, 1.459, 20.059], [6.155, 6.844, 20.073], [0.794, 1.56, 17.998], [2.738, 2.648, 23.692], [0.982, 2.688, 21.742], [9.738, -0.157, 23.761], [2.736, 1.277, 22.223], [7.986, 2.688, 21.739], [9.198, 2.034, 15.75], [9.736, 5.088, 23.754], [0.988, 5.413, 21.94], [9.675, 6.754, 20.083], [0.987, 7.938, 21.752], [9.822, 0.048, 18.481], [0.986, 9.195, 23.335], [6.237, 6.53, 22.233], [6.235, 2.646, 23.693], [2.699, 0.373, 18.328], [10.097, 5.466, 16.266], [9.683, 4.038, 19.919], [4.488, 5.413, 21.936], [2.736, 7.9, 23.706], [8.746, 8.949, 17.737], [0.322, 2.85, 16.498], [2.298, 7.986, 13.218], [7.859, 6.429, 18.275], [3.025, 1.083, 16.338], [1.535, 10.291, 14.439], [6.418, 9.385, 19.506], [3.137, 2.295, 15.15], [8.23, 8.653, 15.858], [5.814, 7.165, 15.356], [3.545, 1.735, 13.521], [2.136, 8.862, 14.714], [6.161, 5.603, 18.433], [2.454, 5.7, 16.42], [7.803, 2.856, 16.204], [1.172, 5.789, 13.958], [1.678, 3.071, 15.156], [9.774, 9.299, 20.022], [2.629, 3.978, 19.913], [5.16, 8.323, 16.362], [6.51, 4.151, 19.49], [4.314, 3.508, 15.527], [1.009, 6.153, 15.642], [6.473, 1.818, 16.545], [3.767, 5.939, 13.949]]}, "run_times": ["melt and quench of 2 cells with the learned potential PET-MAD, 64 runs (169 atoms): 4,422 to 5,879 s each on 4 vCPUs (AMD EPYC).", "r²SCAN relaxation, 128 runs (169 atoms): 109 to 1,428 s each on 16 vCPUs (AMD EPYC, Intel Xeon).", "HSE06 single point, 4 runs (169 atoms): 686 to 1,022 s each on 16 vCPUs (AMD EPYC)."]}